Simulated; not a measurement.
{"formula": "Tl2SrPuS4", "space_group": "P2/m", "property": "refractive index and optical absorption", "method": {"name": "r²SCAN+rVV10 by independent particles, moved to HSE06's gap, without excitons, local fields, phonons or spin–orbit coupling", "program": "dft", "known_error": "We have no test on magnets, and in our tests on 54 other crystals with direct gaps over 1.2 eV, it missed the refractive index measured below the gap by 3% on average."}, "notes": ["Spin–orbit coupling, which is left out, splits a partly filled f shell, and may change the gap and this spectrum markedly.", "The onsets share the error of HSE06's gap. We have no test on such magnets, and in our tests on four magnetic dioxides of actinides HSE06 missed the measured gap by 0.3 eV on average.", "The remaining notes are on the crystal's structure and ground state.", "A partly filled 5f shell has several states in r²SCAN, and a calculation can end in one that is up to 0.1 eV per atom above the lowest, with another gap and another ranking of the magnetic orders.", "r²SCAN puts the filled 5f levels of plutonium too high and the empty ones too low, so the real gap may be much wider than r²SCAN's.", "r²SCAN+rVV10 can choose the wrong magnetic order, or give one to a crystal that really has none."], "caution": "Some of these results are doubtful; see the notes after them.", "structure": {"cell": {"a": 7.191, "b": 4.154, "c": 7.72, "beta": 108.13}, "sites": [["Tl", "1a", 0, 0, 0], ["Tl", "1e", 0.5, 0.5, 0], ["Sr", "1f", 0, 0.5, 0.5], ["Pu", "1g", 0.5, 0, 0.5], ["S", "2m", 0.2661, 0, 0.7076], ["S", "2n", 0.2868, 0.5, 0.2973]], "relaxed_in": "r²SCAN+rVV10", "starting_structure": "a calculated one from the Alexandria database"}, "values": {"refractive_index_at_long_wavelengths": 2.71, "electronic_permittivity": 7.35, "refractive_index_at_589_nm": 2.99, "refractive_index_at_589_nm_by_polarisation": {"at 50° from c": 2.83, "along b": 2.89, "at 32° from a": 3.25}, "birefringence_at_long_wavelengths": 0.257, "birefringence_at_589_nm": 0.424, "abbe_number": null, "onset_of_direct_absorption_at_1_per_μm_eV": 1.16, "onset_above_band_gap_eV": 0.38, "onset_of_direct_absorption_at_10_per_μm_eV": 2.24, "direct_absorption_at_589_nm_per_μm": 5.9, "efficiency_of_an_ideal_solar_cell_0.5_μm_thick_by_direct_absorption_percent": 18.6}, "ground_state": {"method": "r²SCAN+rVV10", "program": "dft", "energy_above_hull_meV_per_atom": 37, "magnetic_order": "antiferromagnetic"}, "notes_on_the_results": {"notes": ["Every transition is moved up by 0.63 eV, which makes the least direct gap 1.10 eV, as in HSE06. The band gap in HSE06 is 0.78 eV, and without phonons nothing is absorbed between the two.", "The transition across r²SCAN+rVV10's least direct gap is forbidden or nearly so: its Kane energy 2|p|²/m is under 0.01 eV. The first transition at that point whose mean Kane energy is 1 eV or more lies 2.91 eV higher.", "The polarisations' onsets lie close together: their spread, from where one reaches 1 per μm to where all do, is 0.06 eV.", "Up to 8 eV, the mean ε₂, smoothed by 0.1 eV, has peaks of 3.5 at 2.4 eV and 10 at 5.4 eV.", "Light of 589 nm lies above the direct gap, so the index there is the real part of a complex one, which we haven't tested and which can change fast with the wavelength. The mean index doesn't rise from 656 nm to 486, where it is 2.80 and 2.73, so it has no Abbe number.", "Sunlight (AM1.5G) offers 55.7 mA/cm² above the band gap of 0.78 eV, of which a film 500 nm thick on a mirror, with no reflection at its front, absorbs 41.0 by direct transitions. With only the radiative loss of a perfect absorber with that gap, a film's efficiency would be 18.6%. With so indirect a gap a real film also absorbs with a phonon's help, as silicon does, and could be far more efficient. That is as uncertain as the absorption near the edge.", "The shift exceeds the gap that it corrects, so the strength of the absorption near the edge is uncertain. Where that absorption is strong, the index is uncertain too, even at long wavelengths. In a magnet one shift for all transitions is crude, and those within an ion's own shell, which colour many such crystals, are missing. With Tl and Pu, spin–orbit coupling could lower the edge by anything from almost nothing to about 1.2 eV, and no value from this spectrum is corrected for that. If p, d or f levels of Tl and Pu form a band edge, spin–orbit coupling mixes them, which can brighten a weak or forbidden transition, though not one that parity forbids. r²SCAN+rVV10 misplaces the f levels of Pu, so the transitions from or to them are unreliable.", "The remaining notes are on the crystal's structure and ground state.", "The ground state's moments on plutonium are the spins alone, without the orbital moments that spin–orbit coupling brings. The real moments on plutonium, and their order, may be quite different, or they may vanish."]}, "run_times": {"this_property": ["HSE06 single point with band energies (16 atoms, 3×3×3 k-mesh, bands at 8 k-points, spin-polarised): 10 min on 16 vCPUs (Intel Xeon).", "HSE06 single point with band energies (16 atoms, 3×3×3 k-mesh, bands at 8 k-points, spin-polarised): 8.0 min on 32 vCPUs (Intel Xeon).", "PBEsol+U single point, with its SCF unconverged (16 atoms, 6 k-points, spin-polarised): 3.4 min on 4 vCPUs (Intel Xeon).", "PBEsol+U single point, 6 runs (16 atoms, 6 k-points, spin-polarised): 20 s to 5.2 min each on 4 vCPUs (Intel Xeon), summing to 8.7 min.", "PBEsol+U search for the lowest filling of the orbitals (16 atoms, 6 k-points, spin-polarised, light settings): 5.0 min on 4 vCPUs (Intel Xeon).", "r²SCAN+rVV10 single point with independent-particle optics, 2 runs (16 atoms, 192 k-points, spin-polarised): 85 s (1 k-point for the optics, 55 empty bands) and 22 min (113 empty bands, k·p interpolation between the k-points) on 16 vCPUs (Intel Xeon).", "Together these used 14 vCPU-hours."]}}